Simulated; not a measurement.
{"formula": "CaAu6Ga3", "space_group": "P1", "property": "electric field gradients and quadrupole couplings", "method": {"name": "r²SCAN", "program": "dft", "known_error": "These runs use's own PAW data, which differ from the ground state's."}, "notes": ["The gradients are for atoms at rest. Vzz is the tensor's principal value of largest size. A coupling is the size of eQVzz/h, for the isotope's tabulated quadrupole moment Q (Stone, IAEA, INDC(NDS)-0833, 2021). A site's number counts its element's sites in the structure's order.", "Spin–orbit coupling is left out, which can move the gradients at and beside Au. In our tests it moved some heavy elements' by next to nothing, and Bi's in Bi₂Se₃ by over half."], "caution": "Some of these results are doubtful; see the notes after them.", "structure": {"cell": {"a": 6.197, "b": 6.334, "c": 6.53, "alpha": 93.48, "beta": 109.19, "gamma": 119.64}, "sites": [["Ca", "1a", 0, 0, 0], ["Au", "1a", 0.0272, 0.5135, 0.9948], ["Au", "1a", 0.0491, 0.9659, 0.5038], ["Au", "1a", 0.318, 0.4739, 0.4124], ["Au", "1a", 0.4298, 0.963, 0.8939], ["Au", "1a", 0.6548, 0.4524, 0.1935], ["Au", "1a", 0.6795, 0.1063, 0.5802], ["Ga", "1a", 0.0397, 0.552, 0.5829], ["Ga", "1a", 0.5181, 0.3733, 0.7626], ["Ga", "1a", 0.5598, 0.8076, 0.2232]], "relaxed_in": "r²SCAN", "starting_structure": "a calculated one from the Alexandria database"}, "values": {"sites": {"Ca": {"Vzz_1e21_V_per_m2": -0.95, "asymmetry": 0.79, "isotope": "43Ca", "quadrupole_coupling_size_MHz": 0.936, "highest_NQR_line_MHz": 0.187}, "Au1": {"Vzz_1e21_V_per_m2": 21.1, "asymmetry": 0.71, "Vzz_axis": "at 83° to its shortest bond (to Ga)", "isotope": "197Au", "quadrupole_coupling_size_MHz": 279, "highest_NQR_line_MHz": 151}, "Au2": {"Vzz_1e21_V_per_m2": 21.0, "asymmetry": 0.86, "Vzz_axis": "at 81° to its shortest bond (to Ga)", "isotope": "197Au", "quadrupole_coupling_size_MHz": 278, "highest_NQR_line_MHz": 155}, "Au3": {"Vzz_1e21_V_per_m2": -23.6, "asymmetry": 0.51, "Vzz_axis": "at 21° to its shortest bond (to Ga)", "isotope": "197Au", "quadrupole_coupling_size_MHz": 312, "highest_NQR_line_MHz": 163}, "Au4": {"Vzz_1e21_V_per_m2": -20.6, "asymmetry": 0.7, "Vzz_axis": "towards a neighbouring Ga", "isotope": "197Au", "quadrupole_coupling_size_MHz": 273, "highest_NQR_line_MHz": 147}, "Au5": {"Vzz_1e21_V_per_m2": -11.6, "asymmetry": 0.74, "Vzz_axis": "at 29° to its shortest bond (to Ga)", "isotope": "197Au", "quadrupole_coupling_size_MHz": 154, "highest_NQR_line_MHz": 83.7}, "Au6": {"Vzz_1e21_V_per_m2": 16.8, "asymmetry": 0.89, "Vzz_axis": "at 78° to its shortest bond (to Ga)", "isotope": "197Au", "quadrupole_coupling_size_MHz": 222, "highest_NQR_line_MHz": 125}, "Ga1": {"Vzz_1e21_V_per_m2": -3.06, "asymmetry": 0.73, "isotope": "69Ga", "quadrupole_coupling_size_MHz": 12.6, "highest_NQR_line_MHz": 6.86}, "Ga2": {"Vzz_1e21_V_per_m2": 8.46, "asymmetry": 0.76, "isotope": "69Ga", "quadrupole_coupling_size_MHz": 35.0, "highest_NQR_line_MHz": 19.1}, "Ga3": {"Vzz_1e21_V_per_m2": 5.41, "asymmetry": 1.0, "isotope": "69Ga", "quadrupole_coupling_size_MHz": 22.4, "highest_NQR_line_MHz": 12.9}}}, "ground_state": {"method": "r²SCAN", "program": "dft", "energy_above_hull_meV_per_atom": 83, "magnetic_order": "none"}, "notes_on_the_results": {"notes": ["By Löwdin's projections in the DFT code, Au1's d orbitals hold 9.67 electrons, and dxy + dx²−y² − (dxz + dyz)/2 − dz² is −0.05, with z along the axis of Vzz; Au2's d orbitals hold 9.67 electrons, and dxy + dx²−y² − (dxz + dyz)/2 − dz² is −0.09, with z along the axis of Vzz; Au3's d orbitals hold 9.63 electrons, and dxy + dx²−y² − (dxz + dyz)/2 − dz² is +0.07, with z along the axis of Vzz. These counts move charge from anions to cations, so they compare only between sites with like neighbours, and to about 0.03 electron. A positive imbalance makes Vzz more positive, but uneven p orbitals, which aren't counted, often outweigh it.", "The gradient at Au1, Au2, Au3, Au4, Au5 and Au6 is less sure than the known error says. Those of linear gold(I) were 11 to 38% too small, and those of square-planar gold(III) up to 1.9 mm/s off, most of all where the measured one is near zero.", "At Ca, Ga1, Ga2 and Ga3, a coarser mesh of k-points may change the gradient by up to a quarter, or by 0.04 × 10²¹ V/m² where it is small.", "Where the asymmetry is near 1, Vzz's sign and axis say little."]}, "run_times": {"this_property": ["r²SCAN single point with electric field gradients (10 atoms, 2,028 k-points): 4.3 min on 16 vCPUs (Intel Xeon).", "r²SCAN single point with electric field gradients on a coarser k-mesh as a check (10 atoms, 990 k-points): 2.1 min on 16 vCPUs (Intel Xeon).", "r²SCAN single point (10 atoms, 448 k-points): 33 s on 16 vCPUs (AMD EPYC).", "Together these used 1.9 vCPU-hours."]}}